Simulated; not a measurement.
{"formula": "Sr2MgNbO6", "space_group": "Fm-3m", "property": "magnetic ordering temperature, exchange couplings and magnons", "method": {"name": "r²SCAN linear response, with a classical Monte Carlo", "program": "The DFT code and UppASD 6.0.2"}, "notes": ["These values belong to the calculated collinear order, which may well not be the real one, and another order would have others.", "The spins are turned slightly, with all the electrons free to relax, and the energy is mapped on E = −Σ J e·e over pairs of unit vectors, so a positive J favours parallel spins.", "The Curie–Weiss temperature is much rougher than an ordering temperature, and can have the wrong sign where couplings compete.", "A coupling's neighbours are the number of such pairs that an atom of its first site has, on average.", "The remaining notes are on the crystal's structure and ground state.", "r²SCAN can give a metal moments that are too large, or that the real one lacks, and can choose the wrong order."], "caution": "Some of these results are doubtful; see the notes after them.", "values": {"curie_temperature_K": 120, "mean_field_temperature_K": 179, "curie_weiss_temperature_K": 179, "model_keeps_the_order": true, "magnon_bandwidth_meV": 892, "mean_spins_with_what_they_induce_μB": {"O": 0.17}, "chief_couplings": [{"pair": "O–O", "distance_Å": 2.79, "neighbours": 4, "J_meV": 5.58}, {"pair": "O–O", "distance_Å": 2.87, "neighbours": 4, "J_meV": 3.69}, {"pair": "O–O", "distance_Å": 3.94, "neighbours": 1, "J_meV": 5.79}, {"pair": "O–O", "distance_Å": 4.0, "neighbours": 4, "J_meV": 2.25}, {"pair": "O–O", "distance_Å": 4.06, "neighbours": 1, "J_meV": 1.04}, {"pair": "O–O", "distance_Å": 4.9, "neighbours": 16, "J_meV": -1.17}, {"pair": "O–O", "distance_Å": 5.66, "neighbours": 8, "J_meV": 1.68}, {"pair": "O–O", "distance_Å": 5.66, "neighbours": 4, "J_meV": 0.3}]}, "structure": {"cell": {"a": 8.004}, "sites": [["Sr", "8c", 0.25, 0.25, 0.25], ["Mg", "4a", 0, 0, 0], ["Nb", "4b", 0.5, 0.5, 0.5], ["O", "24e", 0.2537, 0, 0]], "relaxed_in": "r²SCAN", "starting_structure": "a calculated one from the Open Quantum Materials Database"}, "ground_state": {"method": "r²SCAN", "program": "dft", "energy_above_hull_meV_per_atom": 91, "magnetic_order": "ferromagnetic"}, "notes_on_the_results": {"notes": ["No d or f shell in it has a moment of over 0.25 μB, so the model takes the atoms with the largest moments for its spins. Such moments needn't act as rigid spins, so its temperatures may be far off.", "An oxide or a halide without a gap is often a false metal, whose couplings can be far from the real crystal's.", "In this calculation it is a metal.", "All of one atom's couplings add up to: O +46.2 meV. The model fades them out between 12 and 24 Å, and each sum is of the faded ones, though the chief couplings are given whole.", "In the model this order is stable against every small turn, so no spiral, canting or other order lies lower.", "Moments this small change their size as they turn, which the model leaves out, so the temperatures may be wrong by a factor of two or more. Couplings that oppose this order cancel 42% of those that favour it. The Monte Carlo's figure is sensitive to errors in that share.", "The magnons are from linear spin-wave theory without anisotropy, and the stiffness D of ħω = Dq² is 402 meV Å². That is an exchange stiffness A of 1.2 pJ/m. But the long waves depend too much on distant couplings for that to be given as a value. The higher magnons would be broadened by the electrons' spin flips. The model holds these small moments at a fixed size, so its magnons may be far off.", "The response is on a k-mesh of 729 points, with a smearing of 0.1 eV.", "A metal's distant couplings converge slowly. In our test on 142 metals of up to 16 atoms, by the force theorem, a k-mesh 1.5 times as fine, with the couplings faded out by 36 Å, changed the mean-field temperature by a median 1%. It changed those stiffnesses and magnon speeds that we would give as values by a median 3%, and one in ten by over 14%, and it reversed the order's stability against small turns in 9 of the metals.", "The remaining notes are on the crystal's structure and ground state.", "The crystal's carriers and moments are those of holes in its anions' p bands. A functional without exact exchange spreads such holes too far, and so can a hybrid on the same symmetric structure. A real crystal would probably trap them, on single anions or in bonds between two, and not be a magnetic metal."]}, "run_times": {"this_property": ["r²SCAN single point (10 atoms, 5×5×5 k-mesh, spin-polarised, light settings): 7 s on 4 vCPUs (Intel Xeon).", "r²SCAN single point with exchange couplings (10 atoms, 9×9×9 k-mesh, spin-polarised): 4.3 min on 4 vCPUs (Intel Xeon).", "UppASD, classical Heisenberg Monte Carlo temperature scan with the model's ground state and spin waves (6 spins and 8,010 couplings per cell, supercells of some thousands of spins): 7.0 min on 4 vCPUs (Intel Xeon).", "Together these used 46 vCPU-minutes."]}}